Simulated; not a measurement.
{"formula": "SrY3Fe", "space_group": "Pm-3m", "property": "electric field gradients and quadrupole couplings", "method": {"name": "r²SCAN", "program": "dft", "known_error": "In our tests on 74 crystals, none a known magnet or with a U, 83 quadrupole couplings lay typically 10% from the measured ones, but small ones can be far off, and in four salts with nearly degenerate d orbitals Fe's Mössbauer splittings were mostly 1.6 to 3 times too large."}, "notes": ["The gradients are for atoms at rest. Vzz is the tensor's principal value of largest size.", "The gradients are those of the magnetic state, whose order, uneven filling of the orbitals or slight distortion can give a site a gradient or an asymmetry that the structure's symmetry forbids. Where it makes a site's atoms differ, the largest is given.", "The remaining notes are on the crystal's structure and ground state.", "r²SCAN puts the magnetic metals Cr, Fe and Co too low in energy beside many of their compounds, so one that has been made can seem unstable, most of all where that element is among its competing phases.", "r²SCAN can give a metal moments that are too large, or that the real one lacks, and can choose the wrong order."], "structure": {"cell": {"a": 5.468}, "sites": [["Sr", "1a", 0, 0, 0], ["Y", "3c", 0, 0.5, 0.5], ["Fe", "1b", 0.5, 0.5, 0.5]], "relaxed_in": "r²SCAN", "starting_structure": "a calculated one from the Alexandria database"}, "values": {"sites": {"Sr": {"Vzz_1e21_V_per_m2": 0.0}, "Y": {"Vzz_1e21_V_per_m2": -9.22, "asymmetry": 0.0, "Vzz_axis": "along ⟨100⟩ (towards a neighbouring Fe)"}, "Fe": {"Vzz_1e21_V_per_m2": 0.0}}}, "ground_state": {"method": "r²SCAN", "program": "dft", "energy_above_hull_meV_per_atom": 190, "magnetic_order": "ferrimagnetic"}, "notes_on_the_results": {"notes": ["Among the atoms of Y, Vzz lies along 3 different directions."]}, "run_times": {"this_property": ["r²SCAN single point with electric field gradients (5 atoms, 2,916 k-points, spin-polarised): 19 s on 16 vCPUs (AMD EPYC).", "r²SCAN single point with electric field gradients (5 atoms, 1,372 k-points, spin-polarised): 54 s on 4 vCPUs (Intel Xeon).", "Together these used 8.7 vCPU-minutes."]}}